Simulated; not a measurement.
{"formula": "CsK2PuBr6", "space_group": "P2_1/c", "property": "electric field gradients and quadrupole couplings", "method": {"name": "r²SCAN+U (U = 1 eV on Pu)", "program": "dft", "known_error": "In our tests on 74 crystals, none a known magnet or with a U, 83 quadrupole couplings lay typically 10% from the measured ones, but small ones can be far off, and in four salts with nearly degenerate d orbitals Fe's Mössbauer splittings were mostly 1.6 to 3 times too large."}, "notes": ["The gradients are for atoms at rest. Vzz is the tensor's principal value of largest size. A coupling is the size of eQVzz/h, for the isotope's tabulated quadrupole moment Q (Stone, IAEA, INDC(NDS)-0833, 2021). A site's number counts its element's sites in the structure's order.", "Spin–orbit coupling is left out, which can move the gradients at and beside Pu. In our tests it moved some heavy elements' by next to nothing, and Bi's in Bi₂Se₃ by over half.", "The gradients are those of the magnetic state, whose order, uneven filling of the orbitals or slight distortion can give a site a gradient or an asymmetry that the structure's symmetry forbids. Where it makes a site's atoms differ, the largest is given. An NQR line leaves out the hyperfine field of that order, which would split it.", "The remaining notes are on the crystal's structure and ground state.", "With spin–orbit coupling a gap in r²SCAN+U is usually too narrow, so it needn't be nearer the real one than the gap without.", "r²SCAN+U can choose the wrong magnetic order, or give one to a crystal that really has none."], "caution": "Some of these results are doubtful; see the notes after them.", "values": {"sites": {"Cs": {"Vzz_1e21_V_per_m2": 1.49, "asymmetry": 0.88, "isotope": "133Cs", "quadrupole_coupling_size_MHz": 0.124, "highest_NQR_line_MHz": 0.024}, "K": {"Vzz_1e21_V_per_m2": -1.24, "asymmetry": 0.87, "isotope": "39K", "quadrupole_coupling_size_MHz": 1.81, "highest_NQR_line_MHz": 1.01}, "Pu": {"Vzz_1e21_V_per_m2": null}, "Br1": {"Vzz_1e21_V_per_m2": 6.42, "asymmetry": 0.72, "Vzz_axis": "towards a neighbouring Pu", "isotope": "79Br", "quadrupole_coupling_size_MHz": 48.0, "highest_NQR_line_MHz": 26.0}, "Br2": {"Vzz_1e21_V_per_m2": 6.6, "asymmetry": 0.39, "Vzz_axis": "towards a neighbouring Pu", "isotope": "79Br", "quadrupole_coupling_size_MHz": 49.3, "highest_NQR_line_MHz": 25.3}, "Br3": {"Vzz_1e21_V_per_m2": 8.55, "asymmetry": 0.54, "Vzz_axis": "towards a neighbouring Pu", "isotope": "79Br", "quadrupole_coupling_size_MHz": 63.8, "highest_NQR_line_MHz": 33.4}}}, "structure": {"cell": {"a": 7.956, "b": 8.62, "c": 14.049, "beta": 122.59}, "sites": [["Cs", "2a", 0, 0, 0], ["K", "4e", 0.2938, 0.0924, 0.7574], ["Pu", "2d", 0.5, 0, 0.5], ["Br", "4e", 0.1273, 0.0685, 0.2867], ["Br", "4e", 0.2955, 0.6654, 0.0847], ["Br", "4e", 0.4411, 0.2129, 0.0839]], "relaxed_in": "r²SCAN+U (U = 1 eV on Pu)", "starting_structure": "a calculated one from the Alexandria database"}, "ground_state": {"method": "r²SCAN+U", "program": "dft", "energy_above_hull_meV_per_atom": 37, "magnetic_order": "ferromagnetic", "kind_of_order_is_decided_in_this_method": false}, "notes_on_the_results": {"notes": ["In 10²¹ V/m², Vzz comes out as +11.5 (asymmetry 0.67) at Pu. That isn't given as a value, since the f shell may be partly filled, and this calculation can't be relied on for which of its orbitals are filled.", "By Löwdin's projections, Br1's p orbital along the axis of Vzz holds 1.79 electrons, and the two across it 1.87 each on average; Br2's p orbital along the axis of Vzz holds 1.76 electrons, and the two across it 1.86 each on average; Br3's p orbital along the axis of Vzz holds 1.77 electrons, and the two across it 1.86 each on average. These counts move charge from anions to cations, so they compare only between sites with like neighbours, and to about 0.03 electron. In our tests an imbalance of under 0.2 electron followed the gradient poorly.", "Where the asymmetry is near 1, Vzz's sign and axis say little.", "The remaining notes are on the crystal's structure and ground state.", "The ground state's moments on plutonium are the spins alone, without the orbital moments that spin–orbit coupling brings. The real moments on plutonium, and their order, may be quite different, or they may vanish.", "The magnetic order is undecided, since the lowest states are too close to rank with confidence. The spins lie 8.0 Å or more apart and hardly couple, so they would be paramagnetic at all but the lowest temperatures.", "The electrons with a U may settle in several states, and this is the lowest that a search found in this cell."]}, "run_times": {"this_property": ["r²SCAN+U single point with electric field gradients (20 atoms, 72 k-points, spin-polarised): 2.1 min on 16 vCPUs (Intel Xeon).", "r²SCAN+U single point (20 atoms, 72 k-points, spin-polarised): 1.8 min on 16 vCPUs (Intel Xeon).", "Together these used 63 vCPU-minutes."]}}